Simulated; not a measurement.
{"material": "amorphous SiO₂/largely crystalline HfO₂ with an oxide layer of 75% Sn and 25% Lu", "family": "dipole layers between amorphous silica and largely crystalline hafnia", "design": {"dopant": "Lu", "codopant": "Sn", "share": 75}, "added_cations_1e14_per_cm2": {"Lu": 1.81, "Sn": 5.44}, "method": "Learned potentials made this structure. NEP89 quenched the two films, and PET-MAD relaxed them, and then, with every mass set to 25 u, melted the middle of the stack at 5000 K, held it at 3200 K for 4.5 ps, cooled it to 1400 K in 9 ps and then to 100 K, and relaxed it. r²SCAN at 500 eV (PAW, Γ point, dipole correction) then relaxed it for up to 12 steps, towards 0.12 eV/Å. Atoms tagged 0 stayed where the potentials put them, and those tagged 2 moved as one body. The undoped stacks' and crystalline oxides' values were calculated beforehand in the DFT code, with the same PAW files. A threshold shift is the vacuum step of a blank, which is the same stack with a layer of HfO₂, less this stack's.", "check_against_measurements": "This method missed its check: for six elements, differences between mean shifts were 0.32 V off, where 0.25 was allowed and predicting no change gives 0.44. That supports a large change's direction, and not its size. The other quantities are unchecked. No measured shift was compared for Lu. No measured shift was compared for Sn.", "limits": "There is no silicon channel, gate metal or fixed charge, and the layer was put at the interface by hand. The potentials have no explicit long-range electrostatics. PET-MAD's energies favour large dipoles more than r²SCAN's do, so it probably exaggerates differences between layers. The slab's free faces can set its gap. The melt's height is fixed by an assumed volume for each oxide, which the added thickness mostly repeats.", "note": "This is one small glass. Its step scatters from glass to glass by 0.6 to 1.2 V, depending on the layer, so only the mean of many is a prediction. A state's shares are as the DFT code divides it among the atoms, and another division would give other shares.", "zero_of_the_shifts": "The blank only adds HfO₂ to HfO₂, which should shift nothing, yet its vacuum step lies 0.26 ± 0.05 V from that of the stack with no layer, for an unknown cause. So the zero of these shifts is unsure by about that much, and those from the blank were mostly more negative than the measured ones. This layer's mean shift is negative from the blank and positive from the stack with no layer, so the calculation doesn't show which way it moves a threshold.", "threshold_shift_of_all_cells_V": {"mean": -0.09, "standard_error": 0.071, "cells": 122, "mean_from_the_stack_with_no_layer": 0.162}, "r2SCAN": {"vacuum_step_hafnia_less_silica_eV": -2.213, "slab_gap_eV": 2.496, "highest_filled_state_shares": {"O": 0.9, "Si": 0.04, "Hf": 0.0, "Lu": 0.06, "Sn": 0.0}, "lowest_empty_state_shares": {"O": 0.6, "Si": 0.03, "Hf": 0.04, "Lu": 0.01, "Sn": 0.32}, "threshold_shift_V": 0.533, "largest_force_left_eV_per_angstrom": 0.084, "dopants": {"Lu": {"effective_coordination_number": 5.61, "oxygen_bond_angstrom": 2.213, "share_of_its_oxygens_on_Si": 0.6, "share_of_its_oxygens_on_Hf": 0.3}, "Sn": {"effective_coordination_number": 4.82, "oxygen_bond_angstrom": 2.025, "share_of_its_oxygens_on_Si": 0.36, "share_of_its_oxygens_on_Hf": 0.5}}, "Si_O_Si_bridges": 41, "oxygens_on_one_Si": 14, "O_O_bonds": 0}, "structure_from_the_learned_potentials": {"cell_angstrom": [10.5, 10.5, 29.0], "elements": "O O Si O O Si O Si Si O O O Si O O O O O O O O O O Si O O O O O Si Si O Si Si O O O O Si O O O O Si Si O Si Si Si O O Si Si O Si O O O Si O O O Si O Si O O Si O O O Si O O Hf O O O Hf O Hf O O O O O O Hf O O Hf O O O O O Hf O Hf O Hf O Hf O Hf Hf O Hf Hf Hf O Hf O O Hf O O Hf O Hf O Hf O O O O O O O O Hf Hf O Hf O O O O Hf O Hf O O O Lu O Sn Lu O O O O Sn O O O O O Sn O O Sn O Sn O O Sn", "tags": "10111001000001111011110001100110010111100010001010000010110100100001101012122121121112211211112112221122221222212121212211221221111211122221121211111111111111111111111", "positions_angstrom": [[6.708, 7.315, 11.248], [4.267, 9.809, 8.69], [3.75, 1.056, 11.757], [9.913, 3.136, 13.314], [2.215, 0.877, 12.425], [1.011, 0.326, 6.643], [6.202, 9.382, 6.77], [8.447, 0.27, 12.012], [4.406, 6.244, 7.112], [1.91, 1.123, 5.542], [3.037, 5.492, 7.502], [6.726, 3.792, 5.082], [10.164, 8.204, 6.53], [1.16, 6.524, 9.853], [7.535, 0.828, 16.469], [8.324, 9.86, 18.915], [8.991, 3.915, 10.932], [7.624, 4.59, 7.5], [1.536, 10.102, 10.283], [2.052, 6.398, 14.07], [4.56, 10.192, 12.217], [3.494, 1.132, 10.131], [8.337, 10.475, 7.76], [10.288, 6.881, 9.072], [7.386, 8.302, 8.809], [2.067, 4.133, 9.331], [7.992, 9.548, 11.063], [5.408, 3.419, 7.364], [9.9, 5.67, 8.066], [0.951, 0.618, 11.441], [4.518, 9.773, 13.809], [10.489, 1.35, 7.348], [3.357, 1.663, 6.068], [1.859, 5.235, 10.537], [8.288, 2.269, 6.429], [0.896, 4.574, 11.693], [3.085, 5.801, 11.492], [4.709, 6.278, 13.697], [7.819, 8.096, 10.361], [9.252, 4.658, 5.578], [2.946, 2.609, 7.349], [0.332, 9.541, 5.917], [3.192, 8.865, 13.978], [2.288, 4.052, 7.678], [7.985, 3.82, 6.11], [8.599, 2.178, 9.064], [7.909, 2.876, 10.319], [4.647, 9.438, 7.149], [2.804, 10.438, 9.239], [0.233, 6.815, 5.895], [1.908, 10.267, 7.867], [6.268, 4.406, 8.353], [8.918, 1.454, 7.667], [4.84, 5.424, 5.746], [7.15, 2.428, 16.442], [10.433, 8.205, 8.145], [7.884, 0.375, 13.522], [6.599, 3.711, 9.789], [7.622, 9.087, 7.424], [9.186, 7.206, 10.23], [4.16, 0.255, 6.296], [5.475, 5.844, 8.32], [10.299, 3.383, 11.717], [4.175, 7.852, 6.902], [10.364, 5.351, 6.534], [8.543, 8.26, 6.371], [1.026, 4.237, 6.677], [3.219, 5.723, 13.129], [4.478, 2.321, 12.347], [4.233, 2.712, 5.152], [7.809, 1.668, 11.404], [5.255, 3.833, 5.767], [0.608, 4.146, 19.963], [6.644, 0.709, 23.857], [7.09, 2.585, 19.752], [6.647, 4.208, 23.867], [1.392, 0.707, 23.858], [0.147, 0.709, 20.322], [2.688, 9.449, 23.489], [10.077, 0.071, 12.105], [6.844, 5.926, 19.753], [9.414, 2.457, 22.098], [8.317, 8.0, 13.909], [6.241, 2.81, 17.792], [9.598, 5.346, 14.559], [9.085, 7.709, 23.91], [6.692, 5.955, 21.906], [4.453, 4.079, 18.278], [3.135, 2.814, 18.67], [6.688, 9.459, 21.9], [1.536, 6.081, 19.81], [5.389, 9.141, 18.217], [2.6, 7.962, 19.495], [2.381, 9.731, 16.512], [6.693, 2.465, 21.904], [8.144, 4.463, 19.689], [9.716, 4.386, 17.986], [1.44, 5.953, 21.906], [2.69, 2.453, 23.492], [6.644, 7.71, 23.859], [6.622, 9.411, 19.721], [5.577, 4.112, 20.112], [7.94, 9.455, 23.484], [4.16, 9.451, 22.098], [0.026, 0.707, 22.384], [7.941, 2.455, 23.488], [0.25, 6.219, 18.385], [7.941, 5.956, 23.491], [2.689, 5.95, 23.493], [0.026, 7.706, 22.385], [3.834, 7.703, 23.916], [2.168, 8.053, 15.441], [3.838, 4.201, 23.918], [7.932, 7.564, 19.754], [5.275, 7.703, 22.388], [0.171, 7.77, 20.303], [4.163, 5.953, 22.105], [9.451, 0.562, 17.757], [1.392, 7.702, 23.861], [0.029, 4.206, 22.388], [0.789, 1.598, 17.945], [1.414, 9.6, 19.822], [9.085, 0.703, 23.909], [9.412, 9.457, 22.092], [0.589, 4.173, 16.697], [3.833, 0.698, 23.911], [1.443, 2.463, 21.905], [8.609, 6.102, 17.415], [8.306, 8.627, 16.559], [3.285, 5.584, 18.973], [4.273, 7.579, 18.528], [5.28, 4.205, 22.392], [6.944, 6.207, 15.192], [1.61, 2.161, 19.731], [3.72, 7.212, 16.515], [4.165, 2.455, 22.104], [1.439, 9.454, 21.902], [9.088, 4.204, 23.912], [5.274, 0.703, 22.386], [5.414, 7.57, 20.281], [9.441, 7.853, 18.458], [1.396, 4.206, 23.866], [10.094, 0.49, 15.853], [9.413, 5.956, 22.102], [1.094, 4.264, 14.677], [5.865, 8.815, 14.214], [7.581, 9.71, 15.032], [4.311, 2.606, 14.392], [0.207, 9.421, 18.202], [0.305, 7.634, 15.915], [6.095, 0.826, 20.158], [0.445, 2.106, 10.956], [8.193, 3.963, 14.221], [5.682, 6.02, 18.003], [8.464, 3.434, 16.319], [4.374, 4.259, 16.238], [6.518, 2.874, 14.98], [4.597, 0.55, 14.769], [1.502, 0.916, 16.155], [3.056, 4.223, 13.66], [8.761, 2.266, 18.669], [8.989, 6.942, 15.544], [2.215, 2.372, 15.145], [5.114, 6.004, 15.785], [7.148, 4.906, 12.868], [2.73, 0.516, 19.917], [6.74, 6.86, 13.151]]}, "structure_after_r2SCAN": {"cell_angstrom": [10.5, 10.5, 29.0], "elements": "O O Si O O Si O Si Si O O O Si O O O O O O O O O O Si O O O O O Si Si O Si Si O O O O Si O O O O Si Si O Si Si Si O O Si Si O Si O O O Si O O O Si O Si O O Si O O O Si O O Hf O O O Hf O Hf O O O O O O Hf O O Hf O O O O O Hf O Hf O Hf O Hf O Hf Hf O Hf Hf Hf O Hf O O Hf O O Hf O Hf O Hf O O O O O O O O Hf Hf O Hf O O O O Hf O Hf O O O Lu O Sn Lu O O O O Sn O O O O O Sn O O Sn O Sn O O Sn", "tags": "10111001000001111011110001100110010111100010001010000010110100100001101012122121121112211211112112221122221222212121212211221221111211122221121211111111111111111111111", "positions_angstrom": [[6.705, 7.321, 11.16], [4.267, 9.809, 8.69], [3.824, 1.018, 11.609], [9.982, 2.97, 13.15], [2.302, 0.899, 12.342], [1.011, 0.326, 6.643], [6.202, 9.382, 6.77], [8.518, 0.286, 11.944], [4.406, 6.244, 7.112], [1.91, 1.123, 5.542], [3.037, 5.492, 7.502], [6.726, 3.792, 5.082], [10.164, 8.204, 6.53], [1.161, 6.512, 9.846], [7.584, 0.641, 16.266], [8.394, 9.657, 18.69], [9.085, 3.93, 10.827], [7.624, 4.59, 7.5], [1.615, 10.017, 10.286], [2.137, 6.21, 13.917], [4.571, 10.092, 11.984], [3.46, 1.188, 10.017], [8.337, 10.475, 7.76], [10.288, 6.881, 9.072], [7.386, 8.302, 8.809], [2.046, 4.102, 9.307], [8.034, 9.582, 10.993], [5.408, 3.419, 7.364], [9.9, 5.67, 8.066], [1.025, 0.595, 11.377], [4.559, 9.623, 13.562], [10.489, 1.35, 7.348], [3.357, 1.663, 6.068], [1.878, 5.217, 10.482], [8.288, 2.269, 6.429], [0.962, 4.517, 11.66], [3.164, 5.743, 11.349], [4.787, 6.132, 13.533], [7.846, 8.113, 10.336], [9.252, 4.658, 5.578], [2.946, 2.609, 7.349], [0.332, 9.541, 5.917], [3.242, 8.696, 13.711], [2.288, 4.052, 7.678], [7.985, 3.82, 6.11], [8.599, 2.178, 9.064], [7.933, 2.913, 10.302], [4.647, 9.438, 7.149], [2.816, 10.422, 9.208], [0.233, 6.815, 5.895], [1.908, 10.267, 7.867], [6.268, 4.406, 8.353], [8.918, 1.454, 7.667], [4.84, 5.424, 5.746], [7.219, 2.239, 16.209], [10.433, 8.205, 8.145], [7.931, 0.319, 13.441], [6.613, 3.729, 9.794], [7.622, 9.087, 7.424], [9.206, 7.214, 10.238], [4.16, 0.255, 6.296], [5.475, 5.844, 8.32], [10.375, 3.317, 11.576], [4.175, 7.852, 6.902], [10.364, 5.351, 6.534], [8.543, 8.26, 6.371], [1.026, 4.237, 6.677], [3.31, 5.572, 12.967], [4.667, 2.212, 12.186], [4.233, 2.712, 5.152], [7.89, 1.726, 11.422], [5.255, 3.833, 5.767], [0.65, 3.936, 19.694], [6.698, 0.487, 23.561], [7.14, 2.365, 19.471], [6.702, 3.987, 23.571], [1.447, 0.485, 23.562], [0.196, 0.491, 20.026], [2.743, 9.228, 23.193], [10.146, 0.077, 12.05], [6.914, 5.716, 19.457], [9.469, 2.235, 21.802], [8.396, 7.872, 13.708], [6.288, 2.621, 17.534], [9.652, 5.188, 14.347], [9.14, 7.487, 23.614], [6.747, 5.734, 21.609], [4.494, 3.86, 18.017], [3.18, 2.598, 18.383], [6.743, 9.237, 21.604], [1.598, 5.873, 19.52], [5.481, 8.91, 17.904], [2.652, 7.75, 19.209], [2.451, 9.574, 16.264], [6.748, 2.243, 21.607], [8.192, 4.241, 19.434], [9.769, 4.184, 17.735], [1.495, 5.731, 21.609], [2.745, 2.231, 23.195], [6.699, 7.488, 23.563], [6.677, 9.201, 19.431], [5.624, 3.908, 19.831], [7.995, 9.234, 23.188], [4.215, 9.23, 21.802], [0.081, 0.485, 22.088], [7.996, 2.233, 23.192], [0.317, 6.013, 18.111], [7.996, 5.734, 23.194], [2.744, 5.729, 23.197], [0.08, 7.484, 22.088], [3.889, 7.481, 23.62], [2.23, 7.897, 15.197], [3.893, 3.979, 23.621], [7.983, 7.356, 19.501], [5.33, 7.481, 22.092], [0.227, 7.562, 20.016], [4.218, 5.731, 21.809], [9.499, 0.342, 17.492], [1.447, 7.481, 23.564], [0.084, 3.984, 22.092], [0.82, 1.407, 17.671], [1.479, 9.393, 19.532], [9.14, 0.481, 23.613], [9.467, 9.235, 21.796], [0.639, 3.987, 16.454], [3.888, 0.476, 23.615], [1.498, 2.241, 21.608], [8.658, 5.914, 17.18], [8.375, 8.47, 16.353], [3.343, 5.38, 18.688], [4.328, 7.384, 18.254], [5.334, 3.983, 22.096], [7.006, 6.092, 15.01], [1.648, 1.954, 19.442], [3.769, 7.034, 16.26], [4.22, 2.234, 21.808], [1.494, 9.232, 21.606], [9.143, 3.982, 23.615], [5.329, 0.481, 22.09], [5.462, 7.352, 19.989], [9.502, 7.651, 18.21], [1.451, 3.984, 23.57], [10.152, 0.279, 15.579], [9.468, 5.734, 21.805], [1.173, 4.103, 14.447], [5.918, 8.675, 13.967], [7.62, 9.534, 14.828], [4.383, 2.451, 14.226], [0.266, 9.217, 17.924], [0.375, 7.468, 15.703], [6.124, 0.606, 19.879], [0.526, 2.055, 10.804], [8.259, 3.797, 14.006], [5.733, 5.816, 17.72], [8.529, 3.244, 16.095], [4.435, 4.069, 15.986], [6.591, 2.7, 14.758], [4.646, 0.374, 14.554], [1.548, 0.741, 15.888], [3.161, 4.057, 13.432], [8.798, 2.042, 18.412], [9.066, 6.791, 15.318], [2.283, 2.23, 14.956], [5.185, 5.817, 15.582], [7.217, 4.786, 12.688], [2.778, 0.321, 19.64], [6.788, 6.731, 13.0]]}, "run_times": ["melt and quench of 2 cells with the learned potential PET-MAD, 64 runs (167 atoms): 2,305 to 6,877 s each on 4 vCPUs (AMD EPYC, Intel Xeon).", "r²SCAN relaxation, 128 runs (167 atoms): 154 to 1,148 s each on 16 vCPUs (AMD EPYC, Intel Xeon).", "HSE06 single point, 4 runs (167 atoms): 559 to 958 s each on 16 vCPUs (AMD EPYC, Intel Xeon)."]}